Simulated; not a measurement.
{"formula": "Mg6Ni2Rh", "space_group": "Immm", "property": "optical response and colour of a metal", "method": {"name": "r²SCAN", "program": "dft", "known_error": "In our tests on 21 metals, its reflectance near 633 nm missed the measured one by 4 percentage points in the median, but by 19 to 28 in copper, TiN and AuAl₂, and in an earlier test by 38 in VN."}, "notes": ["The spectrum is that of independent particles, without local fields or spin–orbit coupling. The free electrons' damping isn't calculated, but taken as 0.1 eV. The transitions between bands are smeared by 0.1 eV, and their lifetimes, which would smooth peaks and dips, are left out.", "A reflectance is a flat surface's at normal incidence, and the colour is that of its mirror reflection in daylight. They and ε are means over polarisations. The film is free-standing and has that mean ε, and the sunlight is AM1.5G. The sphere is far smaller than the wavelength, and a value for a range is a mean over photon energy. The dip is the lowest clear local minimum from 390 to 750 nm, and its place is only rough.", "The lowest plasmon is taken as the first energy at which ε₁ rises through zero with an ε₂ under 2, or under 5 if that zero is sharp. The strongest peak of energy loss can lie far higher. Over 8 eV ε₁ often grazes zero, so the plasmon can be many eV wide, and another zero could have counted. Its energy hasn't been tested against measurement."], "structure": {"cell": {"a": 8.205, "b": 8.411, "c": 8.827}, "sites": [["Mg", "8l", 0, 0.2144, 0.1689], ["Mg", "8m", 0.3053, 0, 0.2464], ["Mg", "8n", 0.3176, 0.2751, 0], ["Ni", "4e", 0.146, 0, 0], ["Ni", "4i", 0, 0, 0.3713], ["Rh", "2b", 0, 0.5, 0.5], ["Rh", "2d", 0.5, 0, 0.5]], "relaxed_in": "r²SCAN", "starting_structure": "a calculated one from the Alexandria database"}, "values": {"unscreened_plasma_energy_of_free_electrons_eV": 4.0, "least_unscreened_plasma_energy_over_polarisations_eV": 3.37, "polarisation_of_plasmon_and_onset": "along b", "lowest_plasmon_eV": 11.65, "interband_onset_eV": null, "reflectance_percent": {"450 nm": 51, "550 nm": 60, "633 nm": 64, "650 nm": 65}, "permittivity_at_633_nm": {"ε1": -9.3, "ε2": 16}, "dip_in_reflectance": {"wavelength_nm": 460, "reflectance_percent": 49}, "interband_ε2": {"0.5 eV": 103, "0.75 eV": 44, "1 eV": 30, "1.25 eV": 23, "1.5 eV": 22, "2 eV": 16, "3 eV": 14, "5 eV": 3.6}, "plasmonic_quality_−ε1/ε2_at_633_nm": 0.57, "colour_CIELAB": {"L*": 82, "a*": 1, "b*": 8, "C*": 8}, "sunlight_absorbed_by_an_opaque_piece_percent": 34, "daylight_through_a_10_nm_film_percent": 30, "width_of_hyperbolic_range_eV": 0.0, "absorption_of_a_small_sphere_in_water_um2_per_um3": {"400 to 700 nm": 18, "700 to 1350 nm": 4.9}, "mean_interband_ε2_from_800_to_2500_nm": 38}, "ground_state": {"method": "r²SCAN", "program": "dft", "energy_above_hull_meV_per_atom": 41, "magnetic_order": "none"}, "notes_on_the_results": {"notes": ["The free electrons' plasma energy is 4.00 eV (3.4 along a, 4.4 along b and 4.2 along c). The plasmon is given for light polarised along b, where the crystal conducts best. With the transitions between bands, the lowest plasmon lies at 11.65 eV, where that polarisation's ε₁ rises through zero and ε₂, with the free electrons' part, is 0.93.", "Up to 8 eV, the mean ε₂ of the transitions between bands has a local peak of 15 at 2.9 eV. For light polarised along b, the ε₂ of the transitions between bands is already over 1 at 0.3 eV, the lowest energy that is looked at, so no onset is given. A clear window, in which it stays under 1 just above the plasmon, is looked for only where the plasmon lies under 5 eV.", "At 633 nm, depending on the polarisation, it reflects 63% along a, 66% along b and 63% along c, a contrast of 4 points by the unrounded values.", "Between 0.5 and 5 eV, a small sphere of it in water absorbs with its most prominent peak at 2.56 eV, where its cross-section for each volume is 24 μm² per μm³ and ε is −3.6 + 10i for the polarisation that absorbs most. By 5 eV that cross-section has risen further, to 150. The sphere's plasmon needs ε₁ near −3.5 and a small ε₂."]}, "run_times": {"this_property": ["r²SCAN single point with independent-particle optics (18 atoms, 192 k-points, 48-point k-mesh for the optics, 237 bands, k·p interpolation between the k-points): 44 s on 16 vCPUs (AMD EPYC)."]}}